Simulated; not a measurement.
{"formula": "Rb2TlV2F7", "space_group": "I4/mmm", "property": "relaxed structure and formation energy", "method": {"name": "r²SCAN+U (U = 1 eV on V)", "program": "our DFT code", "known_error": "On oxides and halides with a U in our tests, it missed measured formation enthalpies by 0.03 eV per atom and volumes by 1% on average. Its competing phases and elements may have used any of our builds. Put on one zero, their energies agreed within 0.13 meV per atom in nine of ten, but about one magnetic run in fifty ended in another state."}, "notes": ["A learned potential took the relaxation's first steps, and DFT finished it. No distortion of lower symmetry was looked for, except any that an order of spins or orbitals brings, so the crystal may be unstable against one.", "The values with spin–orbit coupling rest on a further run, with no atom moved and the spins started along c. All the others leave it out. In our tests on six compounds, our DFT code and VASP differed by 0.01 eV per atom on average in the coupling's effect on the formation energy.", "The hull is built from a list of measured and predicted phases of these elements, in the same method. Most of those were relaxed by a learned potential and then loosely by DFT, which in a few left the potential's cell as it was.", "The energies of the metals with a U, and of O₂, F₂ and Cl₂, each have a shift that is fitted to measured formation enthalpies.", "In our tests on fluorides of Cr and Co, the method favoured the metal's higher valence by about 0.2 eV per metal atom, which bears on the energy above the hull.", "A label such as F1 counts that element's sites, in the structure's order.", "The formation energy is relative to bcc Rb, hcp Tl, V's fitted energy and F₂'s fitted energy.", "Our list of phases has no other structure of this formula, so none was compared.", "Its gap is called direct or indirect in the zone of the magnetic cell, which is twice as large as the crystal's primitive cell and folds its bands.", "In our tests on five chlorides and bromides, the gap in r²SCAN with a U was up to 1.5 eV too narrow. We have tested no fluoride, whose gap may be several eV too narrow.", "With spin–orbit coupling a gap in r²SCAN+U is usually too narrow, so it needn't be nearer the real one than the gap without.", "r²SCAN+U can choose the wrong magnetic order, or give one to a crystal that really has none."], "values": {"formation_energy_eV_per_atom": -2.858, "energy_above_hull_meV_per_atom": 31, "band_gap_eV": 2.0, "gap_is_direct": true, "least_direct_gap_eV": 2.0, "density_g_per_cm3": 5.22, "volume_Å3_per_atom": 16.17, "magnetic_order": "antiferromagnetic", "kind_of_order_is_decided_in_this_method": true, "net_moment_μB_per_formula_unit": 0.0, "formation_energy_with_spin_orbit_eV_per_atom": -2.841, "band_gap_with_spin_orbit_eV": 1.68, "dimensions_of_bonding": 3, "is_polar": false, "nearest_neighbours_Å": {"V–F": 2.08, "Rb–F": 2.8, "Tl–F": 2.95}, "neighbours": {"Rb": "9 F (1 at 2.80, 4 at 2.89 and 4 at 2.96 Å)", "Tl": "12 F (4 at 2.95 and 8 at 2.98 Å) [TlF₁₂ cuboctahedron]", "V": "6 F (1 at 2.08, 4 at 2.09 and 1 at 2.11 Å) [VF₆ octahedron]", "F1": "2 V at 2.11 Å (180° apart) and 4 Tl at 2.95 Å", "F2": "1 V at 2.08 Å and 5 Rb (1 at 2.80 and 4 at 2.96 Å)", "F3": "2 V at 2.09 Å (179° apart), 2 Rb at 2.89 Å and 2 Tl at 2.98 Å"}, "shortest_distances_of_other_pairs_Å": {"Rb–V": 3.58, "Tl–V": 3.63}, "lowest_mixture_of_other_formulas": [{"formula": "RbV2F6", "space_group": "Pnma", "share_of_atoms": 0.375, "formation_energy_eV_per_atom": -3.162, "structure_is_by_analogy": true}, {"formula": "Rb2VF5", "space_group": "P4/mmm", "share_of_atoms": 0.333, "formation_energy_eV_per_atom": -3.19, "structure_is_by_analogy": true}, {"formula": "RbVF3", "space_group": "Pm-3m", "share_of_atoms": 0.208, "formation_energy_eV_per_atom": -3.074, "structure_is_from": "the Materials Project"}, {"formula": "Tl", "share_of_atoms": 0.083}], "energy_above_that_mixture_meV_per_atom": 31}, "structure": {"cell": {"a": 4.179, "c": 22.229}, "sites": [["Rb", "4e", 0, 0, 0.1857], ["Tl", "2a", 0, 0, 0], ["V", "4e", 0, 0, 0.4052], ["F", "2b", 0, 0, 0.5], ["F", "4e", 0, 0, 0.3118], ["F", "8g", 0, 0.5, 0.0956]], "relaxed_in": "r²SCAN+U (U = 1 eV on V)", "before_relaxation": {"source": "a calculated one from the Alexandria database", "space_group": "I4/mmm", "cell": {"a": 4.268, "c": 22.603}, "sites": [["Rb", "4e", 0, 0, 0.186], ["Tl", "2a", 0, 0, 0], ["V", "4e", 0, 0, 0.4048], ["F", "2b", 0, 0, 0.5], ["F", "4e", 0, 0, 0.3111], ["F", "8g", 0, 0.5, 0.0958]]}}, "notes_on_the_results": {"notes": ["Through its 12 F, Tl shares faces with 4 Tl and 8 V, and corners with 4 Tl. Through its 6 F, V shares faces with 4 Tl, and corners with 5 V (V–F–V 179 to 180°). That count leaves out Rb.", "Occupations of the d shells' natural orbitals, out of 1 for each spin, with U = 1 eV on V: V, majority 0.99 × 3, 0.11 × 2 and minority 0.10, 0.09, 0.04 × 3."]}, "run_times": {"relaxation_and_ground_state": ["The learned potential PET-OMat, first guess at the structure, which DFT may not use (12 atoms): 8 s on 4 vCPUs (AMD EPYC).", "Our DFT code, r²SCAN+U single point, 9 runs (spin-polarised): from 6 s (12 atoms, 49 k-points, light settings) to 26 s (24 atoms, 32 k-points, light settings) on 4 vCPUs (Intel Xeon), summing to 2.2 min.", "Our DFT code, r²SCAN+U single point, 2 runs (24 atoms, 36 k-points, spin-polarised, light settings): 9 to 13 s each on 16 vCPUs (Intel Xeon).", "Our DFT code, r²SCAN+U relaxation (12 atoms, 49 k-points, spin-polarised, 7 steps): 25 s on 4 vCPUs (Intel Xeon).", "Our DFT code, r²SCAN+U relaxation, 2 runs (spin-polarised): 13 s (12 atoms, 243 k-points, 2 steps) and 33 s (24 atoms, 100 k-points, 4 steps) on 16 vCPUs (Intel Xeon).", "Our DFT code, r²SCAN+U single point (12 atoms, 49 k-points, light settings): 26 s on 4 vCPUs (Intel Xeon).", "Our DFT code, r²SCAN+U single point with band energies, 4 runs (24 atoms, spin-polarised): from 14 s (20 k-points, bands at 11 k-points) to 38 s (100 k-points, bands at 21 k-points) on 16 vCPUs (Intel Xeon), summing to 2.0 min.", "Our DFT code, r²SCAN+U+SOC single point with band energies, 2 runs (24 atoms, 20 k-points): 37 s (bands at 11 k-points) and 49 s (with a search for the band edges over many further k-points) on 16 vCPUs (Intel Xeon).", "Together these used 87 vCPU-minutes."]}}